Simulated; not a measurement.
{"material": "amorphous Bi₃₉Ta₃₃Hf₂₈ oxide", "nominal_atomic_percent": {"Bi": 13.13, "Hf": 9.43, "O": 66.33, "Ta": 11.11}, "how_its_cells_were_made": "The learned potential PET-MAD-S 1.6 cooled 6 melts of about 99 atoms (starting temperature 4400 to 4500 K) at 97 to 99 K/ps, with its pressure corrected to DFT's, to 45% of their starting temperature, and then to 300 K in a few ps. VASP, in r²SCAN+rVV10 without spin, then relaxed each glass's atoms and volume at 0 K. Springs kept the hot anions from pairing. So fast a quench leaves more disorder than a real glass has, and the composition may really crystallise or unmix.", "cells": 6, "density": {"method": "The volume that VASP's r²SCAN+rVV10 gave after the learned potential's quench.", "known_error": "It was 4% from the measured density (root mean square) in 45 oxide glasses and dense films.", "g_per_cm3": 8.73}, "thermal_conductivity": {"method": "Calculated by the harmonic theory of Allen and Feldman, in r²SCAN+rVV10 without spin, by our plane-wave PAW DFT code. That relaxed each cell's atoms again at its volume, to 0.003 eV/Å, and found its force constants by perturbation theory, at 500 eV and Γ. They were interpolated to 4×4×4 wavevectors, with the long-ranged forces of the Born charges. A mode's diffusivity sums its couplings to the others by the heat flux, and we gave that sum's delta function a Gaussian's standard deviation of 0.97 to 1 meV, which is four spacings of the lower half of the modes. The modes have Bose–Einstein statistics, and the structure is frozen at every temperature. Anharmonicity, the long free paths of sound waves, any electrons' heat and a film's interfaces are left out.", "known_error": "It usually reads low, and it failed its check on films. For about 55 bulk oxide glasses at room temperature, it gave a median 0.8 of the measured value, and 0.65 to 1.1 for eight in ten. About a quarter of those were measured as diffusivities, which we multiplied by our own heat capacities. For 19 oxide and nitride films the median was 0.8 too, but that range was 0.5 to 1.6, and it predicted the changes between one laboratory's films no better than assuming none. In–Zn and In–Ga–Zn oxides read 0.45 to 0.75, and no oxide of Hf or Zr could be checked. Other temperatures are nearly unchecked, and the cold values can be much lower still, as Si₃N₄'s was at 100 K.", "numerical_tests": "In tests on three to fourteen oxide cells each, other k-points, a higher cutoff or HSE06 moved the value at 300 K by under 2%. Twice the atoms moved Al₂O₃'s by 2%, and SiO₂'s by −1 ± 8%. VASP's force constants, with our own sum, agreed within 3% in two cells.", "at_300_k_w_per_m_k": 0.648, "its_standard_error_over_the_cells": 0.02, "by_cell_at_300_k_w_per_m_k": {"1": 0.66, "2": 0.605, "3": 0.668, "4": 0.591, "5": 0.717, "6": 0.65}, "thermal_diffusivity_at_300_k_mm2_per_s": 0.286, "by_temperature_w_per_m_k": {"100 K": 0.328, "150 K": 0.444, "200 K": 0.534, "250 K": 0.601, "300 K": 0.648, "400 K": 0.709, "500 K": 0.742, "600 K": 0.763}}, "minimum_thermal_conductivity": {"method": "Cahill and Pohl's formula, for comparison, with the speeds of sound from Voigt's averages of VASP's r²SCAN+rVV10 elastic constants. For those a learned potential proposed how the ions follow a strain.", "known_error": "For about 75 oxides and nitrides, the value at 300 K was a median 1.0 times the measured one, and 0.7 to 1.6 for eight in ten. Such cells' Young's moduli average about a fifth under the measured ones, so the speeds are probably a tenth low.", "longitudinal_and_transverse_speeds_km_per_s": [3.7, 1.97], "at_300_k_w_per_m_k": 0.68, "at_high_temperature_w_per_m_k": 0.72}, "thermodynamics": {"method": "Our harmonic sums over the same r²SCAN+rVV10 modes of our DFT code, at constant volume.", "known_error": "They weren't checked against measurements. They leave out anharmonicity, expansion, the glass transition and the configurational entropy.", "heat_capacity_j_per_g_k": {"100 K": 0.124, "150 K": 0.173, "200 K": 0.211, "250 K": 0.239, "300 K": 0.259, "400 K": 0.285, "500 K": 0.3, "600 K": 0.309}, "vibrational_entropy_at_300_k_j_per_k_and_mole_of_atoms": 23.4, "zero_point_energy_mev_per_atom": 62.7}, "vibrations": {"method": "Our sums over the same harmonic r²SCAN+rVV10 modes and Allen–Feldman diffusivities of our DFT code, with the cells pooled. A participation ratio is 1 where all atoms share a mode's energy equally.", "known_error": "They weren't checked against measurements. In four cells of various glasses, VASP's wavenumbers agreed within about 5 cm⁻¹ (root mean square). So small a cell describes the lowest band poorly, and overstates a localised mode's participation ratio.", "columns": ["per cent of the modes", "their mean diffusivity in mm²/s", "per cent of the conductivity at 300 K", "their mean participation ratio at Γ", "per cent of the infrared intensity at Γ, by the Born charges of every cell"], "by_wavenumber_per_cm": {"0 to 50": [4.4, 0.482, 9.4, 0.18, 0.5], "50 to 100": [11.7, 0.326, 16.9, 0.23, 1.7], "100 to 150": [10.4, 0.269, 12.2, 0.3, 2.9], "150 to 200": [8.7, 0.226, 8.3, 0.33, 3.4], "200 to 250": [8.1, 0.228, 7.5, 0.33, 6.1], "250 to 300": [7.1, 0.272, 7.5, 0.32, 12.2], "300 to 350": [6.7, 0.303, 7.5, 0.32, 12.6], "350 to 400": [6.4, 0.292, 6.4, 0.3, 9.7], "400 to 450": [6.1, 0.271, 5.3, 0.27, 9.4], "450 to 500": [5.6, 0.281, 4.6, 0.24, 8.7], "500 to 550": [5.2, 0.287, 4.1, 0.23, 7.2], "550 to 600": [4.5, 0.28, 3.1, 0.21, 6.9], "600 to 650": [4.1, 0.3, 2.8, 0.22, 6.4], "650 to 700": [3.3, 0.322, 2.1, 0.22, 5.0], "700 to 750": [2.5, 0.291, 1.3, 0.19, 2.4], "750 to 800": [1.9, 0.207, 0.6, 0.15, 1.8], "800 to 850": [2.0, 0.123, 0.3, 0.1, 1.8], "850 to 900": [1.2, 0.058, 0.1, 0.06, 0.8], "900 to 950": [0.3, 0.022, 0.0, 0.04, 0.4]}}, "dielectric_response": {"method": "Perturbation theory in r²SCAN+rVV10 by our DFT code, on a shifted 2×2×2 mesh, with the ions' part from the harmonic modes at Γ. One soft mode can dominate that part in a cell, so these are medians over every cell.", "known_error": "These weren't themselves checked against measurements. In 356 oxide cells both constants were a median 2% above those of a method in VASP, whose static constant erred by about 25% against measured oxides. That one was 1.6 to 1.8 times too high for five of nine films with much La or Zr, and only 0.4 to 0.6 of the four highest measured constants, those of Nb₂O₅, SrTa₂O₆, LaLuO₃ and a bismuth borate.", "electronic_dielectric_constant": 4.78, "static_dielectric_constant": 27.1, "mean_born_charges_e": {"Bi": 4.31, "Hf": 5.17, "O": -2.57, "Ta": 5.89}}, "run_times": ["r²SCAN+rVV10 relaxation, perturbation theory with a field and Allen–Feldman sums in our DFT code, 6 runs (98 to 101 atoms): 669 to 827 s each on 16 vCPUs (AMD EPYC)."]}